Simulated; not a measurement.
{"formula": "BaCd2As2", "space_group": "P-3m1", "property": "point defect", "of": {"defect": "K on Ba's site"}, "method": {"name": "r²SCAN+rVV10 supercell at one k-point, searched from several starting structures in PBEsol, corrected for its size, and set against HSE06's band edges", "program": "VASP 6.6.1, with our DFT code for the band edges and the permittivity, and pydefect 0.10.1 for the correction", "known_error": "Twenty-four acceptors' levels were 0.26 eV from measured ones on average, and mostly too deep; formation energies were 0.5 eV off for Schottky and Frenkel pairs, nearly all in halides, and a like calculation of neutral oxygen vacancies was 0.8 eV off."}, "notes": ["Charges from +1 to −1 were calculated, in a supercell of 50 atoms whose images lie 11.0 Å apart. There, at one mean-value k-point, away from Γ, VASP relaxed nine defect structures with PBEsol, and then, with r²SCAN+rVV10, the best at each charge that the defect held. A relaxation stops, often at its first step in the second functional, once it is predicted to gain under 4 meV more in the first or 8 meV in the second, and that gain is counted. One that runs out of steps may have up to 50 meV left. The size correction (after Kumagai and Oba) uses a static permittivity of 19 to 23 by axis.", "Only the nearest neighbours are listed, so longer bonds may be left out."], "caution": "Some of these results are doubtful; see the notes after them.", "structure": {"cell": {"a": 4.521, "c": 7.688}, "sites": [["Ba", "1a", 0, 0, 0], ["Cd", "2d", "1/3", "2/3", 0.3708], ["As", "2d", "1/3", "2/3", 0.7367]], "relaxed_in": "r²SCAN+rVV10", "starting_structure": "a calculated one from the Materials Project"}, "values": {"host_band_gap_eV": 0.98, "stable_charges": [0, -1], "transition_levels": [{"charges": "0/-1", "above_valence_band_eV": 0.01, "below_conduction_band_eV": 0.97, "kind": "shallow acceptor"}], "formation_energy_with_fermi_level_at_valence_band_top_eV": {"0": 0.16, "-1": 0.17}, "formation_energy_with_fermi_level_in_mid_gap_eV": -0.32, "growth_for_these_energies": {"favours_the_defect": "most", "chemical_potentials_from_elements_at_0_K_eV": {"K": -1.3, "Ba": -3.28}, "in_equilibrium_with": ["solid K₃As₇ from the Materials Project", "solid KCdAs from the Materials Project", "solid KCd₄As₃ from the Materials Project"]}}, "ground_state": {"method": "r²SCAN+rVV10", "program": "our DFT code", "energy_above_hull_meV_per_atom": 0, "magnetic_order": "none"}, "notes_on_the_results": {"notes": ["Aligned by the mean electrostatic potential, HSE06's valence-band top lies 0.16 eV below r²SCAN+rVV10's, and its conduction-band bottom 0.15 eV above r²SCAN+rVV10's, whose gap is 0.68 eV with the supercell's settings. Unless it is said below, a deep level stays put while those edges move, so its depth changes by that edge's shift.", "The level (0/−1) is shallow: no deeper state of its hole was found by a search that began in PBEsol, and a hydrogen-like model with a calculated band mass of 0.39 free-electron masses binds it by roughly 0.013 eV.", "At a charge of −1, it has 6 As at 3.33 Å and 6 Cd at 3.86 Å, where Ba had 6 As at 3.30 Å and 6 Cd at 3.86 Å.", "With the Fermi level at the valence-band top, the formation energy is 1.88 eV at a charge of +1. By these runs that charge is never stable, and in a larger cell the defect may not keep it.", "With the Fermi level less than 0.81 eV below the conduction-band bottom its energy is below zero, so it would form until it had pushed the Fermi level back.", "The remaining notes are on the crystal's structure and ground state.", "Learned potentials relaxed some other structures of this formula and put them higher, and DFT didn't calculate them, so one may still be lower.", "At its size, the gap in r²SCAN+rVV10 is typically 20 to 40% too narrow, by our tests, and can be under half the real one."]}, "run_times": {"this_property": ["Our DFT code, r²SCAN single point, 2 runs (5 atoms): 4 s (75 k-points) and 6 s (320 k-points) on 4 vCPUs (AMD EPYC).", "Our DFT code, r²SCAN single point with band energies, 5 runs (5 atoms, 196 k-points): from 5 s (bands at 6 k-points) to 11 s (bands at 118 k-points) on 4 vCPUs (AMD EPYC), summing to 35 s.", "Our DFT code, HSE06 single point with band energies (5 atoms, 144 k-points, bands at 1 k-point): 22 s on 16 vCPUs (AMD EPYC).", "Our DFT code, r²SCAN single point with band energies (5 atoms, 196 k-points, bands at 4 k-points): 13 s on 4 vCPUs (Intel Xeon).", "Our DFT code, r²SCAN DFPT Γ-point phonons, permittivity and Born charges with their ground state (5 atoms, 320 k-points, 845-point k-mesh for the density and further k-points of its own for the field's response): 42 s on 16 vCPUs (AMD EPYC).", "pydefect, finite-size charge corrections, 8 runs: 2 to 3 s each on 4 vCPUs (AMD EPYC), summing to 21 s.", "Its runs, timed or not, include those on the perfect crystal, and any on an element, but not those behind its hull of competing phases."]}}